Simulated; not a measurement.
{"formula": "TbCuSi", "space_group": "P6_3/mmc", "property": "Bader charges", "method": {"name": "r²SCAN, with Bader's analysis of the density", "program": "our DFT code", "known_error": "In our tests on ten compounds of lanthanides with 4f in the core, our DFT code's charge on the lanthanide was 0.03 to 0.08 e higher than VASP's, and no other element's differed by more."}, "notes": ["A Bader charge is not an oxidation state: in a salt it's usually smaller, and in an alloy it also counts how the atoms share the space.", "Our own script averages the atoms' charges, and gives any maximum of the density on a bond between two like atoms of a non-metal or metalloid to those atoms.", "Electrons between the atoms, as in an electride, count as an atom's unless the density has a maximum there.", "The remaining notes are on the crystal's structure and ground state.", "Tb is calculated as trivalent, with its 4f electrons held in the core, so their moment and levels are left out. Its PAW file is pslibrary's, regenerated with an added f projector that was set by agreement with VASP."], "caution": "The crystal's structure or ground state is in some doubt; see the notes after the results.", "values": {"mean_charges_e": {"Tb": 1.62, "Cu": -0.59, "Si": -1.03}, "mean_basin_volumes_Å3": {"Tb": 16.9, "Cu": 16.7, "Si": 22.4}}, "structure": {"cell": {"a": 4.114, "c": 7.636}, "sites": [["Tb", "2a", 0, 0, 0], ["Cu", "2c", "1/3", "2/3", 0.25], ["Si", "2d", "1/3", "2/3", 0.75]], "relaxed_in": "r²SCAN", "starting_structure": "a calculated one from the Materials Project"}, "ground_state": {"method": "r²SCAN", "program": "our DFT code", "energy_above_hull_meV_per_atom": 0, "magnetic_order_without_4f_moments": "none"}, "notes_on_the_results": {"notes": ["The remaining notes are on the crystal's structure and ground state.", "Learned potentials relaxed some other structures of this formula and put them higher, and DFT didn't calculate them, so one may still be lower."]}, "run_times": {"this_property": ["Our DFT code, r²SCAN single point with Bader charges (6 atoms, 1,008 k-points): 18 s on 4 vCPUs (AMD EPYC)."]}}